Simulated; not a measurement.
{"formula": "CdGe0.875Si0.125As2", "space_group": "I-42d", "property": "random alloy", "of": {"alloy": "CdGe1-xSixAs2", "x": 0.125}, "method": {"name": "r²SCAN+rVV10 on a special quasirandom cell of 96 atoms, at 0 K and without the entropy of mixing; the gap is HSE06's without spin–orbit coupling, self-consistent on one k-point, plus what a dense mesh adds in the end members, and with degenerate band edges averaged", "program": "The DFT code, and icet 4.0 for the arrangement", "known_error": "In our tests on 14 alloys of tetrahedral semiconductors, the gap (with spin–orbit coupling, where that was calculated) was on average 0.2 eV narrower than the measured one (mostly at low temperature); and six alloys' interaction parameters lay on average 0.03 eV from those fitted to phase diagrams, usually above."}, "notes": ["In our tests two codes' mixing energies differed by up to 1.3 meV per atom, which here would be 0.05 eV in the interaction parameter.", "The cell holds only 3 Si atoms, so it is a rough stand-in for a random alloy, above all for the bowing.", "The distances are means over each shared site's 4 nearest atoms."], "values": {"band_gap_eV": 0.63, "band_gap_with_spin_orbit_eV": null, "gap_type": "direct", "valence_top_at": "Γ", "conduction_bottom_at": "Γ", "bowing_at_this_x_eV": 0.13, "end_members_gaps_in_this_structure_eV": {"CdGeAs2": 0.52, "CdSiAs2": 1.51}, "mixing_energy_meV_per_atom": 0.4, "interaction_parameter_eV_per_shared_site": 0.015, "formation_energy_eV_per_atom": -0.139, "density_g_per_cm3": 5.52, "volume_Å3_per_atom": 24.76, "volume_above_vegards_law_percent": 0.0, "mean_nearest_neighbour_distances_Å": {"Ge–As": 2.43, "Si–As": 2.37}}, "structure": {"cell": {"a": 5.949, "c": 11.196}, "sites": [["Cd", "4a", 0, 0, 0], [{"Ge": 0.875, "Si": 0.125}, "4b", 0, 0, 0.5], ["As", "8d", 0.2798, 0.25, 0.125]], "relaxed_in": "r²SCAN+rVV10", "starting_structure": "one between the relaxed CdGeAs2 and CdSiAs2, both begun in the structure of CdGeAs2, which is a calculated one from the Materials Project"}, "ground_state": {"method": "r²SCAN+rVV10", "program": "dft", "energy_above_hull_meV_per_atom": 0}, "notes_on_the_results": {"notes": ["The gap with spin–orbit coupling has no value, since an end member's gap in r²SCAN+rVV10 is too narrow for the coupling's change to be told. Taken as it stands, the coupling's change of −0.05 eV would give 0.58 eV.", "The structure is the supercell's average, in CdGeAs2's symmetry, and the atoms lie up to 0.09 Å from its sites. A learned potential took the relaxation's first steps, and DFT finished it.", "The formation energy is relative to hcp Cd, diamond Ge, diamond Si and grey As."]}, "run_times": {"this_property": ["r²SCAN+rVV10 single point, 5 runs (8 atoms): from 4 s (75 k-points, light settings) to 9 s (256 k-points) on 4 vCPUs (AMD EPYC), summing to 35 s.", "r²SCAN+rVV10 relaxation (8 atoms, 200 k-points, 5 steps): 9 s on 16 vCPUs (AMD EPYC).", "r²SCAN+rVV10 single point with band energies, 3 runs (8 atoms, 147 k-points): from 8 s (bands at 3 k-points) to 13 s (bands at 70 k-points) on 4 vCPUs (AMD EPYC), summing to 30 s.", "The learned potential PET-MAD, first guess at the structure, which DFT may not use (8 atoms): 17 s on 4 vCPUs (AMD EPYC).", "r²SCAN+rVV10 single point, 4 runs (8 atoms): from 10 s (75 k-points, spin-polarised) to 14 s (96 k-points) on 4 vCPUs (AMD EPYC), summing to 49 s.", "r²SCAN+rVV10 relaxation (8 atoms, 75 k-points, 5 steps): 12 s on 4 vCPUs (AMD EPYC).", "r²SCAN+rVV10 relaxation (96 atoms, 2×2×2 k-mesh, 4 steps): 2.7 min on 16 vCPUs (AMD EPYC).", "r²SCAN+rVV10 single point with band energies, 4 runs (8 atoms): from 8 s (12 k-points, bands at 4 k-points) to 14 s (75 k-points, bands at 38 k-points) on 4 vCPUs (AMD EPYC), summing to 42 s.", "r²SCAN+rVV10 single point with band energies (96 atoms, 1 k-point, bands at 1 k-point): 26 s on 16 vCPUs (AMD EPYC).", "The learned potential PET-MAD, relaxations of the shaken end members, with the choice of their supercell (96 atoms): 53 s on 4 vCPUs (AMD EPYC).", "HSE06 single point with band energies, 4 runs (8 atoms, bands at 4 k-points): from 17 s (12 k-points) to 27 s (75 k-points) on 16 vCPUs (AMD EPYC), summing to 94 s.", "icet and the learned potential PET-MAD, search for a special quasirandom structure, and its relaxation to start DFT from (96 atoms): 25 s on 4 vCPUs (AMD EPYC).", "r²SCAN+rVV10+SOC single point with band energies, 2 runs (8 atoms, 12 k-points, bands at 4 k-points): 23 to 24 s each on 4 vCPUs (AMD EPYC).", "HSE06 single point with unfolded bands (96 atoms, 1 k-point, bands at 1 k-point): 30 min on 32 vCPUs (AMD EPYC).", "Together these used 18 vCPU-hours.", "Its runs, timed or not, include those on its pure end members."]}}